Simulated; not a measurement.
{"formula": "HgGe4I8", "space_group": "C2/m", "property": "orbital make-up of the electronic states", "method": {"name": "r²SCAN+rVV10, with Löwdin's projections of the states", "program": "our DFT code", "known_error": "In our tests on 61 crystals, our DFT code and VASP agreed within 0.05 eV on a centre and 1 point on a share nine times in ten, but another choice of orbitals often changes a share by 10 to 60% of itself, and typically moves a centre by 0.1 eV, or by 0.3 for an early metal's d and 0.7 for a metal's p."}, "notes": ["Our DFT code projects the states on free atoms' orbitals, made orthogonal by Löwdin's method, and our own script averages over energy, so counts and shares are approximate.", "A shell's centre is the mean energy of the middle 80% of its filled states, over all its element's atoms, and its marks are the means around their 10% and 90% points. Its count includes its share of the bonds, so a formally empty shell has one too.", "Energies are from the valence-band top, and states are counted down to −17 eV. A shell may have gaps between its marks, so its centre is a mean and needn't be a level. Weight in a distant band can pull a mark far out, and the centre too.", "The shares of the highest filled and the lowest empty state are means over any states that are degenerate with them. Those within 0.3 eV can differ, since a flatter band nearby can outweigh that state.", "These states are calculated without spin–orbit coupling, which would split Hg 5d and I 5p.", "The remaining notes are on the crystal's structure and ground state.", "The gap of a halide in r²SCAN+rVV10 is typically 25 to 35% too narrow, by our tests."], "caution": "Some of these results are doubtful; see the notes after them.", "structure": {"cell": {"a": 14.64, "b": 8.483, "c": 11.33, "beta": 129.7}, "sites": [["Hg", "2a", 0, 0, 0], ["Ge", "4h", 0, 0.2527, 0.5], ["Ge", "4i", 0.2544, 0, 0.5058], ["I", "4i", 0.1844, 0, 0.7033], ["I", "4i", 0.3199, 0, 0.3], ["I", "8j", 0.0673, 0.2565, 0.2999]], "relaxed_in": "r²SCAN+rVV10", "starting_structure": "a calculated one from the Alexandria database"}, "values": {"filled_shells": {"Hg 5d": {"electrons_per_atom": 10.0, "centre_eV": -4.81, "lower_mark_eV": -4.9, "upper_mark_eV": -4.6}, "Ge 4s": {"electrons_per_atom": 2.0, "centre_eV": -6.9, "lower_mark_eV": -9.8, "upper_mark_eV": -0.9}, "Ge 4p": {"electrons_per_atom": 1.9, "centre_eV": null, "lower_mark_eV": null, "upper_mark_eV": -2.2}, "I 5p": {"electrons_per_atom": 5.1, "centre_eV": -2.44, "lower_mark_eV": -4.7, "upper_mark_eV": -1.0}}, "shares_within_0.3_eV_of_the_valence_band_top_percent": {"I 5p": 43, "Ge 4s": 8, "Ge 4p": 4, "the rest": 44}, "shares_within_0.3_eV_of_the_conduction_band_bottom_percent": {"Ge 4p": 73, "I 5p": 13, "the rest": 14}, "shares_of_the_highest_filled_state_percent": {"I 5p": 46, "Ge 4s": 7, "Ge 4p": 3, "the rest": 44}, "shares_of_the_lowest_empty_state_percent": {"Ge 4p": 76, "I 5p": 8, "the rest": 16}}, "ground_state": {"method": "r²SCAN+rVV10", "program": "our DFT code", "energy_above_hull_meV_per_atom": 83, "magnetic_order": "none"}, "notes_on_the_results": {"notes": ["Part of Ge 4p lies far down, among the s bands, which pull its lower mark down to −11.5 eV, and can pull its centre too, which comes out at −4.11 eV, so neither is given as a value.", "The rest of the states lies in shells that aren't named, such as most elements' outer s, or in no orbital, as between the atoms. At the valence-band top it is so large that the named shells are a poor description. Most metals' empty p shells aren't projected on, so their neighbours' counts and shares take in part of that weight.", "The remaining notes are on the crystal's structure and ground state.", "The crystal's strongest bonds, judged by their lengths, formed layers before its relaxation, and now form a three-dimensional network."]}, "run_times": {"this_property": ["Our DFT code, r²SCAN+rVV10 single point with density of states (13 atoms, 4×4×4 k-mesh, 8×8×8 k-mesh for the density of states): 81 s on 16 vCPUs (Intel Xeon)."]}}